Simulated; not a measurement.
{"formula": "Rb3Na2NpF9", "space_group": "P-3m1", "property": "relaxed structure and formation energy", "method": {"name": "r²SCAN", "program": "dft", "known_error": "On compounds of Pa to Cm in our tests, with or without rVV10, it missed over 50 measured formation enthalpies by 0.07 to 0.08 eV per atom and 147 volumes by 2.2% on average."}, "notes": ["A learned potential took the relaxation's first steps, and DFT finished it. No distortion of lower symmetry was looked for, except any that an order of spins or orbitals brings, so the crystal may be unstable against one.", "The hull is built from a list of measured and predicted phases of these elements, in the same method. Most of those were relaxed by a learned potential and then loosely by DFT, which in a few left the potential's cell as it was.", "In our tests the cohesive energies of Th to Cm missed by up to 1 eV per atom.", "A label such as Rb1 counts that element's sites, in the structure's order.", "The formation energy is relative to bcc Rb, bcc Na, α-Np and F₂ molecules.", "Our list of phases has no other structure of this formula, so none was compared.", "A partly filled 5f shell has several states in r²SCAN, and a calculation can end in one that is up to 0.1 eV per atom above the lowest, with another gap and another ranking of the magnetic orders.", "The moments on neptunium are the spins alone, without the orbital moment, which opposes the spin and is usually as large or larger. The real moments on neptunium, and their order, may be quite different, or they may vanish.", "Neptunium has no stable isotope, so this crystal is radioactive.", "Its gap is called direct or indirect in the zone of the magnetic cell, which is twice as large as the crystal's primitive cell and folds its bands. r²SCAN puts the filled 5f levels of neptunium too high and the empty ones too low, so the real gap may be much wider than r²SCAN's, as it was by 1.5 to 2 eV in our tests of three dioxides.", "r²SCAN can choose the wrong magnetic order, or give one to a crystal that really has none."], "caution": "Some of these results are doubtful; see the notes after them.", "values": {"formation_energy_eV_per_atom": -3.305, "energy_above_hull_meV_per_atom": 47, "cohesive_energy_eV_per_atom": 4.42, "band_gap_eV": 2.02, "gap_is_direct": true, "least_direct_gap_eV": 2.02, "density_g_per_cm3": 4.39, "volume_Å3_per_atom": 17.92, "magnetic_order": "antiferromagnetic", "kind_of_order_is_decided_in_this_method": false, "net_moment_μB_per_formula_unit": 0.0, "dimensions_of_bonding": 3, "is_polar": false, "nearest_neighbours_Å": {"Np–F": 2.16, "Na–F": 2.2, "Rb–F": 2.7}, "neighbours": {"Rb1": "12 F (6 at 3.11 and 6 at 3.23 Å) [RbF₁₂ cuboctahedron]", "Rb2": "9 F (3 at 2.70 and 6 at 3.19 Å) [3 more F at 3.78 Å]", "Na": "6 F (3 at 2.20 and 3 at 2.35 Å) [NaF₆ octahedron, angles 86 to 92°]", "Np": "6 F at 2.16 Å [NpF₆ octahedron]", "F1": "2 Na at 2.20 Å (180° apart) and 4 Rb (2 at 2.70 and 2 at 3.11 Å)", "F2": "1 Np at 2.16 Å, 1 Na at 2.35 Å and 3 Rb (2 at 3.19 and 1 at 3.23 Å)"}, "shortest_distances_of_other_pairs_Å": {"Rb–Na": 3.3}, "lowest_mixture_of_other_formulas": [{"formula": "Rb2NpF6", "space_group": "Cmcm", "share_of_atoms": 0.4, "formation_energy_eV_per_atom": -3.629, "structure_is_by_analogy": true}, {"formula": "Rb5NpF9", "space_group": "Cmc2_1", "share_of_atoms": 0.333, "formation_energy_eV_per_atom": -3.339, "structure_is_by_analogy": true}, {"formula": "NaF", "space_group": "Fm-3m", "share_of_atoms": 0.267, "formation_energy_eV_per_atom": -2.951, "structure_is_from": "the Materials Project"}], "energy_above_that_mixture_meV_per_atom": 47}, "structure": {"cell": {"a": 6.21, "c": 8.046}, "sites": [["Rb", "1a", 0, 0, 0], ["Rb", "2d", "1/3", "2/3", 0.251], ["Na", "2d", "1/3", "2/3", 0.8412], ["Np", "1b", 0, 0, 0.5], ["F", "3e", 0.5, 0, 0], ["F", "6i", 0.1614, 0.8386, 0.6607]], "relaxed_in": "r²SCAN", "before_relaxation": {"source": "a calculated one from the Alexandria database", "space_group": "P-3m1", "cell": {"a": 6.344, "c": 8.174}, "sites": [["Rb", "1a", 0, 0, 0], ["Rb", "2d", "1/3", "2/3", 0.2487], ["Na", "2d", "1/3", "2/3", 0.8412], ["Np", "1b", 0, 0, 0.5], ["F", "3e", 0.5, 0, 0], ["F", "6i", 0.1586, 0.8414, 0.658]]}}, "notes_on_the_results": {"notes": ["Through its 6 F, Na shares corners with 3 Na (Na–F–Na 180°) and 3 Np. Through its 6 F, Np shares corners with 6 Na. That count leaves out Rb.", "Its bands and formation energy have no values with spin–orbit coupling, since the further runs for that didn't find the crystal's gap again, even without the coupling. In r²SCAN their gaps are 1.69 eV with it and 1.72 eV without it, on their own k-mesh.", "Its orders lie further apart than couplings of spins could put them, mostly by their fillings of the 5f orbitals, so the order is in doubt."]}, "run_times": {"relaxation_and_ground_state": ["The learned potential PET-OMat, first guess at the structure, which DFT may not use (15 atoms): 6 s on 4 vCPUs (AMD EPYC).", "r²SCAN single point, 5 runs (15 atoms): from 12 s (36 k-points, light settings) to 72 s (144 k-points, spin-polarised) on 4 vCPUs (Intel Xeon), summing to 2.7 min.", "r²SCAN single point, 7 runs (spin-polarised): from 7 s (30 atoms, 32 k-points, light settings) to 7.1 min (30 atoms, 72 k-points) on 16 vCPUs, summing to 14 min.", "r²SCAN relaxation, 4 runs (spin-polarised): from 15 s (15 atoms, 36 k-points, 6 steps) to 5.8 min (30 atoms, 24 k-points, 4 steps) on 16 vCPUs, summing to 9.8 min.", "r²SCAN single point with band energies, 3 runs (30 atoms, spin-polarised): from 55 s (72 k-points, bands at 62 k-points) to 2.4 min (72 k-points, bands at 57 k-points) on 16 vCPUs, summing to 4.2 min.", "r²SCAN+SOC single point with band energies, 2 runs (30 atoms, 16 k-points): 5.2 min (bands at 17 k-points) and 14 min (with a search for the band edges over many further k-points) on 16 vCPUs.", "Together these used 13 vCPU-hours."]}}